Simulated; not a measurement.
{"series": "Capture at the levels of Mg_Hf–Si_Hf in Hf₀.₅Zr₀.₅O₂ in hafnia's polar orthorhombic form, with Hf and Zr in alternate (001) planes", "what_changes": "the charge", "about": "These values are gathered from the members' own records, and the series may have further members that aren't given here. A pair of members is compared in the methods that have both. The methods disagree on it if two put it in opposite orders, each by more than any stated margin, and it's otherwise too close to tell if one is within that margin. Signs are counted likewise. A percentage is null where the mean size is within the margin. Agreement between methods doesn't show that they're right.", "quantities": [{"quantity": "the level above the valence band, in eV", "methods_and_checks": ["DFT, in supercells of 120 to 224 sites, with the screened hybrid HSE06, r²SCAN with 1/ε∞ of exact exchange (DD-r²SCAN), the middle-range hybrid HISS and plain r²SCAN. Each has its own band edges and its own curves, along the line between the two charges' minima. A small v is a vacancy. HSE06's levels passed their lab check, missing 55 measured ones, mostly in Si, Ge and GaN, by 0.13 eV on average (10% of the gap), while HISS's and r²SCAN's failed it. HSE06's differences within a host missed by 0.14 eV, nearly their own mean size, its only three in oxides were about 0.4 eV too shallow, and no gate oxide or silicon nitride was checked."], "members": [{"member": "(+1/0)", "note": "Its own record has further notes. The search for starts, in HSE06 or r²SCAN, met a state well under its own lowest Mg_Hf–Si_Hf(+1), at this charge or another, in which the host had rearranged further or another defect had formed. That state wasn't taken as a start.", "HSE06": 0.74, "DD-r²SCAN": 1.08, "HISS": 1.13, "r²SCAN": 0.11}, {"member": "(-1/-2)", "note": "-1 is never the stable charge. Its own record has further notes. In Mg_Hf–Si_Hf(-1), Si has left its site. In Mg_Hf–Si_Hf(-2), Si has left its site.", "DD-r²SCAN": 1.73, "HISS": 1.87, "r²SCAN": 0.65}]}, {"quantity": "the mean of the two charges' relaxation energies, in eV", "methods_and_checks": ["DFT, in supercells of 120 to 224 sites, with the screened hybrid HSE06, r²SCAN with 1/ε∞ of exact exchange (DD-r²SCAN), the middle-range hybrid HISS and plain r²SCAN. Each has its own band edges and its own curves, along the line between the two charges' minima. A small v is a vacancy. These missed their lab check: 20 in HSE06, mostly in GaN, were too large by 0.17 eV on average (53% of their mean), as an offset and not a factor, though changes within a host were good to 28%."], "members": [{"member": "(+1/0)", "note": "Its own record has further notes. HSE06's, DD-r²SCAN's and r²SCAN's rest on an extended curve.", "HSE06": 1.39, "DD-r²SCAN": 1.42, "r²SCAN": 1.02}, {"member": "(-1/-2)", "note": "-1 is never the stable charge. Its own record has further notes. In Mg_Hf–Si_Hf(-1), Si has left its site. In Mg_Hf–Si_Hf(-2), Si has left its site. r²SCAN's rests on an extended curve.", "HSE06": 1.4, "DD-r²SCAN": 1.49, "HISS": 1.62, "r²SCAN": 1.2}]}, {"quantity": "the classical barrier to capturing an electron, in eV, where the level is in the gap and the curves give one under 2.5", "methods_and_checks": ["DFT, in supercells of 120 to 224 sites, with the screened hybrid HSE06, r²SCAN with 1/ε∞ of exact exchange (DD-r²SCAN), the middle-range hybrid HISS and plain r²SCAN. Each has its own band edges and its own curves, along the line between the two charges' minima. A small v is a vacancy. These missed their lab check: half of 16 in HSE06 were 0.12 to 2.3 eV where the measured activation energy is under 0.09, so a high one doesn't show that the real capture is slow."], "members": [{"member": "(+1/0)", "note": "Its own record has further notes."}, {"member": "(-1/-2)", "note": "-1 is never the stable charge. Its own record has further notes. In Mg_Hf–Si_Hf(-1), Si has left its site. In Mg_Hf–Si_Hf(-2), Si has left its site."}]}, {"quantity": "the classical barrier to capturing a hole, in eV, where the level is in the gap and the curves give one under 2.5", "methods_and_checks": ["DFT, in supercells of 120 to 224 sites, with the screened hybrid HSE06, r²SCAN with 1/ε∞ of exact exchange (DD-r²SCAN), the middle-range hybrid HISS and plain r²SCAN. Each has its own band edges and its own curves, along the line between the two charges' minima. A small v is a vacancy. These missed their lab check: half of 16 in HSE06 were 0.12 to 2.3 eV where the measured activation energy is under 0.09, so a high one doesn't show that the real capture is slow."], "members": [{"member": "(+1/0)", "note": "Its own record has further notes. HSE06's, DD-r²SCAN's and r²SCAN's rest on an extended curve.", "HSE06": 0.04, "DD-r²SCAN": 0.0, "HISS": 0.01}, {"member": "(-1/-2)", "note": "-1 is never the stable charge. Its own record has further notes. In Mg_Hf–Si_Hf(-1), Si has left its site. In Mg_Hf–Si_Hf(-2), Si has left its site. HSE06's, DD-r²SCAN's, HISS's and r²SCAN's rest on an extended curve.", "HSE06": 0.0, "DD-r²SCAN": 0.04, "HISS": 0.02, "r²SCAN": 0.04}]}]}